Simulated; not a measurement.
{"formula": "Mo5B2P", "space_group": "I4/mcm", "property": "surface energy and work function", "of": {"face": "(1 0 1)", "termination": "half a plane of P, with Mo at 0.30 Å beneath it as cut"}, "method": {"name": "r²SCAN on a slab", "program": "dft", "known_error": "In our r²SCAN tests, work functions were 0.2 eV too low on average and up to 0.7 (37 faces of 16 crystals), and five elements' mean surface energies within 21% of measurement; compounds' are untested."}, "notes": ["The surface stress is rough: in our test on one face of a metal, it went from 0.8 to 1.9 N/m with the mesh and the thickness.", "The cut leaves half of one plane on each side, and a face that ends in a whole plane can have very different values.", "The slab is bare and stoichiometric. A learned potential (PET-OMat) chose its cut and starting positions, from which r²SCAN relaxed it. A reconstruction may have been missed, and no other thickness was tried."], "values": {"surface_energy_J_per_m2": 2.9, "work_function_eV": 4.39, "tensile_surface_stress_averaged_over_directions_N_per_m": 2.5, "outer_atoms_move_out_from_slab_middle_A": {"P": -0.08}}, "structure": {"cell": {"a": 5.972, "c": 11.091}, "sites": [["Mo", "4c", 0, 0, 0], ["Mo", "16l", 0.1664, 0.6664, 0.14], ["B", "8h", 0.3818, 0.8818, 0], ["P", "4a", 0, 0, 0.25]], "relaxed_in": "r²SCAN", "starting_structure": "a calculated one from the Materials Cloud three-dimensional crystals database, as copied in the data set Massive Atomic Diversity", "slab": {"atoms": 64, "thickness_A": 10.5, "surface_cell": {"a": 5.97, "b": 12.6, "gamma": 90.0}}}, "ground_state": {"method": "r²SCAN", "program": "dft", "energy_above_hull_meV_per_atom": 0, "magnetic_order": "none"}, "notes_on_the_results": {"notes": ["The cut breaks 37.2 Mo–Mo (2.71 to 3.15 Å), 21.3 Mo–B (2.32 to 2.39 Å) and 13.3 Mo–P (2.54 to 2.77 Å) bonds per nm², for the two new faces together.", "Another cut of this face gives 2.87 J/m², as the mean of its two sides.", "Another cut of this face gives 2.91 J/m², as the mean of its two sides."]}, "run_times": {"this_property": ["The learned potential PET-OMat, first guess at the structure, which DFT may not use (16 atoms): 7 s on 4 vCPUs (AMD EPYC).", "The learned potential PET-OMat, screening and relaxations of candidate slabs, 3 runs (at most 112 atoms): from 75 s (1 face) to 1.7 min (13 faces) on 16 vCPUs, summing to 4.2 min.", "r²SCAN relaxation in a fixed cell, 7 runs (cell with vacuum): from 24 s (32 atoms, 49 k-points, 5 steps) to 4.2 min (96 atoms, 18 k-points, 7 steps) on 16 vCPUs (AMD EPYC), summing to 12 min.", "r²SCAN single point, 14 runs: from 16 s (16 atoms, 1,024 k-points) to 3.4 min (96 atoms, 32 k-points, cell with vacuum) on 16 vCPUs (AMD EPYC), summing to 16 min.", "Together these used 8.6 vCPU-hours.", "These runs were for 7 cuts of its faces together."]}}